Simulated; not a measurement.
{"title": "Selective deposition: binding and first reactions of Si(OH)(OtBu)₃ [tris(tert-butoxy)(hydroxy)silane] on bare Mo(110)", "notation": "A star marks what is bound to the surface. OH is hydroxo and OtBu is tert-butoxo.", "series": [{"series": "Selective deposition: Si(OH)(OtBu)₃ [tris(tert-butoxy)(hydroxy)silane] on each surface", "what_changes": "the surface"}, {"series": "Selective deposition: each precursor on bare Mo(110)", "what_changes": "the precursor"}], "method": {"slab": "The slab was cut from the bulk crystal, with 4 atomic layers. The lowest 2 are held at the bulk's places. For this record DFT relaxed all but the 32 held atoms of the slab's 64 (Mo₆₄), in a periodic cell of 10.89 by 10.89 Å at 109° (1.12 nm²) that is 30 Å high.", "dft": "Plane-wave PAW DFT, with a cutoff of 540 eV (around which the plane waves fade out), a 3×3 mesh of k-points centred on Γ, Gaussian smearing of 0.2 eV and a dipole correction. Each gas is one molecule in a box, at the same cutoff. Structures were converged on r²SCAN+rVV10's own forces, to 0.03 eV/Å unless a doubt says otherwise, by our optimiser, in which a learned potential only chooses the next point. Each energy is then a single point with a search for lower electronic states, magnetic ones included. The values in optB88-vdW, rev-vdW-DF2 and RPBE are such single points on r²SCAN+rVV10's structures, and not those methods' own minima or saddles. RPBE has no dispersion term, so can put a state that dispersion binds, as it does a large adsorbed molecule, far too high.", "search_for_poses": "Poses of the whole molecule were proposed by the learned potential PET-MAD-S 1.6.0 and another learned potential, from 240 starts and by brief heating. DFT relaxed 6 of the lowest. The bound state is the lowest that stayed whole, of those and of the reactions' own starts, and a lower one may exist.", "search_for_reactions": "The sorts of reaction were chosen by rule, from the molecule's groups and the face's sites. Each was searched with the potential PET-MAD (PET-MAD-S 1.6, learned from r²SCAN without spin), with D3(BJ) added, from many docked starts at a few sites of each kind and from the lowest poses, by climbing from half-made bonds and by driving them. DFT followed the likeliest paths of the likeliest sorts, going by their tops and by how firmly their products are held. A product is its own path's, and a lower one may lie at another site. A saddle has a negative curvature in DFT, and was followed down on both sides. No barrier was searched for between the gas, the bound state and a path's own start. A lower path, or another reaction altogether, may exist.", "warnings": "The optimiser's points go through the program's interface for dynamics, which can warn of a trajectory's energy whenever the search jumps to an unrelated structure. A real change of electronic state at a given structure shows against its single point, and is then listed as a doubt.", "states": "All of these are r²SCAN+rVV10's, unless a key names another method. An atom's number is its place in the cell, and a bonded neighbour is any atom within about 1.3 times the sum of the covalent radii, which at a saddle can be a mere contact. Energies count from the surface before the step, with any arriving gas far away. An imaginary wavenumber is from DFT's curvature along a direction that the optimiser's model gave, so its size is a lower limit. Where a molecule has no bound empty level, its LUMO is a state of its box. A d band's centre is taken from 10 eV below the Fermi level to 5 eV above. The dipole is the whole cell's, and is positive where its positive end is on top. Lists of vibrations hold the other atoms still, and so can give a smaller imaginary one. Positions are those of the molecule and the atoms that hold it, with the vacuum along +z."}, "known_errors": ["This method's transition states missed our check against measurements: r²SCAN+rVV10 put 18 of 19, mostly of small molecules on silicon and metals, lower against the gas than experiments do, and was off by 0.38 eV on average (76% of their mean size, or 3.7 decades in a rate at 250 °C), and rev-vdW-DF2 by 0.30 eV (59%). A second check judged r²SCAN+rVV10's mean errors by pass marks that we fixed beforehand. Its measurements are mostly of small molecules, and its desorptions mostly of weakly bound ones, near 200 K. The 55 free-energy barriers to desorption from metals were 22% off, mostly too high, which passes, but is no better than guessing one value for all (rev-vdW-DF2 was 30% off, mostly too low, and misses). Without Au and Ag r²SCAN+rVV10's error is 32%, which would miss. The 31 on bare oxides and graphite were 18% off, which passes (rev-vdW-DF2 was 29% off, and misses). The 20 prefactors of desorption were 1.5 decades off, mostly too high, which only just passes, but is no better than guessing one value for all. The 16 free-energy barriers to a first reaction on metals were 26% off, mostly too low, which misses (rev-vdW-DF2 was 26% off, mostly too low, and misses). The 14 free-energy barriers to a layer's decomposition on metals were 51% off, mostly too high, which misses, and is no better than guessing one value for all (rev-vdW-DF2 was 50% off, and misses). The worst was four times too high, in a perfect layer that left its fragments no free site, and 3 more layers gave no value. The 10 chances that a precursor reacts at a collision were 4.2 decades off, too high in 8, which misses, and is no better than guessing one value for all (rev-vdW-DF2 was 4.0 decades off, too high in 8, and misses). About half of those references are our estimates from the dose that saturates a face, whereas the calculation is for its best site. The 12 chances that H₂ or CH₄ reacts at a collision with a metal were 1.6 decades off, too high in 12, which passes (rev-vdW-DF2 was 1.0 decades off, too high in 10, and passes). The 43 full layers' densities were 27% off, which misses. On metals the outcome was right for 42 of 43 molecules that react on heating, and 18 of 27 that leave whole, which misses. Another 5 of its slowest cases hadn't ended. No rate was checked for a precursor of Mo, Ru or Hf, on a native oxide, or for any precursor on a layer.", "In r²SCAN+rVV10, 39 bound states moved by 0.02 eV on average (1% of the binding), and by 0.2 eV at most. The tops of 34 fastest reactions moved by 0.11 eV (11% of the barrier): four were lower by 0.1 to 0.5 eV, and three were higher, the worst by 0.8 and 1.2 eV. Once a slower reaction's top fell by 0.5 eV, which made it the fastest. Both searches share their potentials and their rules for sites, so they can miss the same path.", "Outside the rates, energies are electronic ones, extrapolated to no smearing, with no zero-point, thermal or entropy terms and no spin–orbit coupling. They hold for this slab and coverage, and the slab's size wasn't varied for this case.", "The face is one ideal slab, without steps, defects or impurities other than any that its description names, and it carries one such molecule in each cell.", "These are calculated steps on ideal slabs, and no forecast of whether or where a film grows, even where the methods agree. A rule that we built on such steps called 22 of 50 published cases of selective deposition rightly (44%), where always saying “no selectivity” gets 25."], "doubts": ["Some of these results are doubtful; see the notes after them."], "binding": {"value": {"quantity": "adsorption energy, which is negative where it binds. With its sign turned it's the barrier to desorption, if none lies in the way of adsorption", "eV": {"r²SCAN+rVV10": -1.94, "optB88-vdW": -1.7, "rev-vdW-DF2": -1.59, "RPBE": 1.44}, "agreement": "The slab's 3 methods with dispersion agree on the sign, and span 0.35 eV, or 18% of r²SCAN+rVV10's value. RPBE, without dispersion, has the opposite sign to r²SCAN+rVV10."}, "relaxed_poses_above_the_lowest_in_r²SCAN+rVV10_eV": "0.00, 0.18, 0.20, 0.20, 0.21, 0.24. These are the relaxations' own energies, before any search for a lower magnetic state.", "held_by": "2 bonds between its Si and the face's Mo and 4 bonds between its O and the face's Mo", "shortest_distances_Å": {"its Si to the face's Mo": 2.65, "its O to the face's Mo": 2.17}, "its_most_stretched_bond": "Si–O, by 23%", "states": {"the surface alone": {"bonded_neighbours_Å": {"Mo55": "10 Mo at 2.65 to 3.14", "Mo59": "10 Mo at 2.65 to 3.14"}, "bader_charges_e": {"Mo55": -0.07, "Mo59": -0.07}, "work_function_eV": 4.74, "d_band_centres_from_the_fermi_level_eV": {"Mo55": -0.34, "Mo59": -0.34}, "dipole_e_Å": 0.08}, "the free molecule": {"bonded_neighbours_Å": {"Si65": "O86 1.62, O72 1.62, O100 1.62, O66 1.64"}, "bader_charges_e": {"Si65": 3.33}, "homo_lumo_gap_eV": {"r²SCAN+rVV10": 6.26}}, "the bound molecule": {"bonded_neighbours_Å": {"Mo55": "O66 2.27, 10 Mo at 2.65 to 3.19, Si65 2.65", "Mo59": "O100 2.25, 10 Mo at 2.65 to 3.22, Si65 2.69", "Si65": "O86 1.64, O72 1.72, O100 1.75, O66 2.01, Mo55 2.65, Mo59 2.69"}, "bader_charges_e": {"Mo55": 0.18, "Mo59": 0.29, "Si65": 2.31, "sum over the atoms from the gas": -1.06}, "work_function_eV": 2.95, "dipole_e_Å": 1.16}}, "vibrations": {"method": "r²SCAN+rVV10, harmonic, with imaginary wavenumbers written as negative", "moving_atoms": "C12H28O4Si", "zero_point_energy_less_the_reactants_eV": -0.11, "wavenumbers_per_cm": [3711, 3164, 3144, 3127, 3115, 3107, 3106, 3105, 3102, 3101, 3099, 3089, 3082, 3073, 3065, 3047, 3040, 3037, 3036, 3034, 3030, 3024, 2994, 2972, 2947, 2858, 2759, 2740, 1512, 1508, 1501, 1493, 1490, 1485, 1481, 1480, 1477, 1472, 1468, 1465, 1461, 1458, 1454, 1450, 1431, 1424, 1403, 1401, 1390, 1377, 1375, 1364, 1357, 1329, 1326, 1254, 1252, 1244, 1243, 1241, 1236, 1191, 1167, 1161, 1050, 1045, 1038, 1037, 1031, 1016, 1003, 955, 948, 925, 924, 918, 911, 906, 903, 892, 886, 867, 815, 792, 788, 780, 657, 618, 578, 567, 530, 513, 489, 466, 458, 443, 434, 430, 410, 398, 389, 386, 384, 379, 355, 347, 341, 331, 315, 303, 295, 287, 281, 269, 259, 255, 238, 234, 213, 207, 203, 174, 152, 126, 119, 113, 102, 101, 88, 74, 64, 59, 52, 47, 40]}, "positions_Å": "Mo55 -2.68 0.00 12.67; Mo56 -3.72 2.58 12.63; Mo59 -0.03 -0.03 12.73; Mo60 -0.83 2.60 12.67; Si65 -1.44 0.69 14.91; O66 -3.24 1.39 14.38; H67 -4.01 1.12 14.89; C68 -1.72 4.59 15.50; C69 -0.96 3.38 16.03; C70 0.50 3.75 16.28; C71 -1.64 2.91 17.30; O72 -0.96 2.33 14.99; H73 -1.83 5.34 16.28; H74 -2.72 4.30 15.15; H75 -1.12 5.08 14.70; H76 0.56 4.59 16.98; H77 1.05 2.91 16.69; H78 0.98 4.04 15.34; H79 -1.16 2.03 17.73; H80 -1.60 3.72 18.04; H81 -2.69 2.67 17.12; C82 -2.97 -0.45 18.43; C83 -2.98 -0.73 16.93; C84 -2.54 -2.16 16.65; C85 -4.39 -0.52 16.39; O86 -2.04 0.19 16.35; H87 -1.97 -0.58 18.84; H88 -3.29 0.58 18.62; H89 -3.65 -1.13 18.95; H90 -1.57 -2.37 17.12; H91 -2.45 -2.34 15.57; H92 -3.26 -2.88 17.04; H93 -5.09 -1.19 16.91; H94 -4.46 -0.76 15.33; H95 -4.74 0.51 16.58; C96 2.48 0.09 15.57; C97 1.14 -0.52 15.94; C98 1.20 -2.04 15.85; C99 0.77 -0.09 17.35; O100 0.16 -0.04 14.97; H101 2.93 -0.44 14.70; H102 2.41 1.16 15.38; H103 3.22 -0.07 16.36; H104 0.21 -2.48 15.98; H105 1.61 -2.36 14.88; H106 1.87 -2.43 16.61; H107 -0.18 -0.52 17.66; H108 0.70 1.00 17.42; H109 1.55 -0.42 18.04"}, "reactions": [{"sort": "scission of its Si–OtBu bond", "equation": "Si(OH)(OtBu)₃ → Si(OH)(OtBu)₂* + OtBu*", "reacting_bonds": {"where_the_path's_search_began": "with the molecule's Si brought to a Mo atom bonded to ten Mo, and its O to a Mo atom bonded to ten Mo", "bonds_to_break": ["Si65–O100"], "pairs_that_the_search_drew_together": ["Si65–Mo55", "O100–Mo59"]}, "outcome": "One saddle was found on the path. The product has a lower form, which a learned potential found and DFT relaxed, and the way to it wasn't calculated. The reaction energy is that form's.", "doubts": ["Some of these results are doubtful; see the notes after them."], "values": [{"quantity": "barrier, from the bound molecule to the highest saddle", "eV": {"r²SCAN+rVV10": 0.26, "optB88-vdW": 0.18, "rev-vdW-DF2": 0.19, "RPBE": 0.22}, "agreement": "The slab's 3 methods with dispersion span 0.08 eV, or 31% of r²SCAN+rVV10's value."}, {"quantity": "energy of the highest saddle, from the reactants apart", "eV": {"r²SCAN+rVV10": -1.68, "optB88-vdW": -1.51, "rev-vdW-DF2": -1.4, "RPBE": 1.66}, "agreement": "The slab's 3 methods with dispersion agree on the sign, and span 0.28 eV, or 17% of r²SCAN+rVV10's value. RPBE, without dispersion, has the opposite sign to r²SCAN+rVV10."}, {"quantity": "reaction energy with all the products on the surface, from the reactants apart", "eV": {"r²SCAN+rVV10": -3.23, "optB88-vdW": -2.96, "rev-vdW-DF2": -2.84, "RPBE": 0.16}, "agreement": "The slab's 3 methods with dispersion agree on the sign, and span 0.39 eV, or 12% of r²SCAN+rVV10's value. RPBE, without dispersion, has the opposite sign to r²SCAN+rVV10."}], "states": [{"state": "the path's start", "is": "a minimum", "energy_eV": -1.94, "lengths_Å": {"Si65–O100": 1.75, "Si65–Mo55": 2.66, "O100–Mo59": 2.25}, "bonded_neighbours_Å": {"Mo55": "O66 2.27, 10 Mo at 2.65 to 3.19, Si65 2.66", "Mo59": "O100 2.25, 10 Mo at 2.65 to 3.22, Si65 2.69", "Si65": "O86 1.64, O72 1.72, O100 1.75, O66 2.01, Mo55 2.66, Mo59 2.69", "O100": "C97 1.46, Si65 1.75, Mo59 2.25"}, "bader_charges_e": {"Mo55": 0.18, "Mo59": 0.29, "Si65": 2.31, "O100": -1.37, "sum over the atoms from the gas": -1.06}, "work_function_eV": 2.95, "dipole_e_Å": 1.16, "other_bonds_since_the_reactants": "Mo55–O66, Mo56–O66, Mo59–Si65 and Mo60–O72 formed"}, {"state": "the saddle", "is": "a saddle", "energy_eV": -1.68, "lengths_Å": {"Si65–O100": 2.05, "Si65–Mo55": 2.61, "O100–Mo59": 2.09}, "imaginary_wavenumber_per_cm": 137, "bonded_neighbours_Å": {"Mo55": "Si65 2.61, 10 Mo at 2.66 to 3.21", "Mo59": "O100 2.09, 10 Mo at 2.68 to 3.23", "Si65": "O86 1.65, O72 1.72, O66 1.88, O100 2.05, Mo55 2.61", "O100": "C97 1.44, Si65 2.05, Mo59 2.09"}, "bader_charges_e": {"Mo55": 0.03, "Mo59": 0.39, "Si65": 2.17, "O100": -1.25, "sum over the atoms from the gas": -1.11}, "work_function_eV": 3.14, "dipole_e_Å": 1.04, "other_bonds_since_the_reactants": "Mo56–O66, Mo57–H75, Mo60–O72 and Mo63–H101 formed"}, {"state": "the path's end", "is": "a minimum", "energy_eV": -2.35, "lengths_Å": {"Si65–O100": 3.27, "Si65–Mo55": 2.53, "O100–Mo59": 1.89}, "bonded_neighbours_Å": {"Mo55": "Si65 2.53, 10 Mo at 2.65 to 3.14", "Mo59": "O100 1.89, 10 Mo at 2.71 to 3.32", "Si65": "O86 1.64, O72 1.72, O66 1.75, Mo55 2.53", "O100": "C97 1.42, Mo59 1.89"}, "bader_charges_e": {"Mo55": 0.02, "Mo59": 0.5, "Si65": 2.01, "O100": -1.13, "sum over the atoms from the gas": -1.16}, "work_function_eV": 3.19, "dipole_e_Å": 1.01, "other_bonds_since_the_reactants": "Mo56–O66 and Mo60–O72 formed"}, {"state": "the settled product", "bonded_neighbours_Å": {"Mo55": "Si65 2.52, 10 Mo at 2.64 to 3.13", "Mo59": "O100 2.18, 10 Mo at 2.64 to 3.17", "Si65": "O86 1.65, O72 1.73, O66 1.75, Mo55 2.52", "O100": "C97 1.48, Mo59 2.18, Mo58 2.19, Mo63 2.20"}, "bader_charges_e": {"Mo55": 0.01, "Mo59": 0.25, "Si65": 1.98, "O100": -1.18}, "work_function_eV": 3.13, "dipole_e_Å": 1.05}], "vibrations_at_its_top": {"method": "r²SCAN+rVV10, harmonic, with imaginary wavenumbers written as negative", "moving_atoms": "C12H28MoO4Si", "zero_point_energy_less_the_reactants_eV": -0.14, "wavenumbers_per_cm": [3743, 3171, 3150, 3126, 3118, 3113, 3105, 3104, 3103, 3099, 3093, 3088, 3082, 3072, 3060, 3044, 3044, 3040, 3037, 3034, 3033, 3022, 2992, 2947, 2945, 2836, 2711, 2690, 1519, 1515, 1506, 1497, 1487, 1487, 1482, 1476, 1476, 1471, 1468, 1465, 1459, 1456, 1453, 1441, 1431, 1420, 1400, 1400, 1386, 1374, 1373, 1361, 1349, 1321, 1311, 1253, 1252, 1245, 1237, 1232, 1223, 1191, 1164, 1157, 1050, 1043, 1038, 1034, 1018, 1013, 996, 953, 948, 925, 918, 911, 911, 906, 899, 880, 878, 871, 859, 808, 789, 764, 667, 591, 565, 551, 523, 488, 487, 472, 459, 445, 434, 424, 417, 409, 397, 385, 374, 367, 359, 347, 335, 329, 327, 298, 295, 291, 284, 276, 259, 241, 235, 224, 210, 203, 201, 177, 163, 157, 139, 128, 123, 113, 106, 104, 93, 74, 70, 61, 54, 45, 36, -157]}, "positions_Å": {"the saddle": "Mo55 4.56 10.24 12.61; Mo56 3.57 12.85 12.69; Mo57 5.44 15.41 12.61; Mo59 7.23 10.24 12.78; Mo60 6.42 12.86 12.65; Mo63 9.97 10.29 12.60; Si65 5.44 11.20 14.87; O66 3.92 12.31 14.76; H67 3.12 11.85 15.03; C68 5.64 14.97 15.41; C69 6.38 13.76 15.95; C70 7.85 14.09 16.16; C71 5.72 13.35 17.26; O72 6.34 12.67 14.95; H73 5.55 15.74 16.19; H74 4.63 14.71 15.08; H75 6.25 15.46 14.62; H76 7.96 14.96 16.81; H77 8.39 13.25 16.60; H78 8.33 14.32 15.20; H79 6.17 12.45 17.68; H80 5.86 14.16 17.98; H81 4.66 13.17 17.13; C82 4.14 9.99 18.44; C83 4.09 9.74 16.94; C84 4.47 8.30 16.62; C85 2.68 10.03 16.43; O86 5.07 10.62 16.37; H87 5.14 9.78 18.84; H88 3.89 11.03 18.66; H89 3.42 9.35 18.96; H90 5.43 8.05 17.07; H91 4.53 8.15 15.54; H92 3.72 7.61 17.02; H93 1.97 9.35 16.90; H94 2.62 9.87 15.34; H95 2.38 11.06 16.67; C96 9.60 10.34 15.46; C97 8.23 9.78 15.82; C98 8.25 8.25 15.79; C99 7.88 10.24 17.24; O100 7.25 10.24 14.87; H101 10.07 9.74 14.65; H102 9.54 11.40 15.20; H103 10.31 10.23 16.29; H104 7.25 7.84 15.90; H105 8.68 7.89 14.84; H106 8.90 7.86 16.58; H107 6.91 9.87 17.55; H108 7.86 11.33 17.29; H109 8.65 9.88 17.92", "the settled product": "Mo55 4.57 10.27 12.63; Mo56 3.56 12.86 12.64; Mo58 8.19 7.70 12.61; Mo59 7.22 10.28 12.66; Mo60 6.40 12.81 12.68; Mo63 10.00 10.27 12.63; Si65 4.79 11.52 14.81; O66 3.57 12.76 14.94; H67 2.68 12.42 15.09; C68 5.60 14.98 15.52; C69 6.30 13.71 15.98; C70 7.80 13.95 16.08; C71 5.76 13.28 17.34; O72 6.10 12.64 14.97; H73 5.65 15.74 16.31; H74 4.56 14.80 15.27; H75 6.18 15.42 14.68; H76 8.23 14.11 15.09; H77 7.99 14.85 16.67; H78 8.31 13.12 16.55; H79 6.19 12.33 17.64; H80 6.02 14.04 18.07; H81 4.67 13.17 17.32; C82 4.31 9.97 18.43; C83 3.83 9.95 16.98; C84 3.79 8.52 16.46; C85 2.44 10.58 16.88; O86 4.80 10.72 16.25; H87 5.33 9.58 18.49; H88 4.31 10.99 18.82; H89 3.67 9.35 19.06; H90 4.76 8.03 16.57; H91 3.53 8.52 15.40; H92 3.05 7.94 17.00; H93 1.74 10.03 17.51; H94 2.07 10.52 15.85; H95 2.46 11.62 17.21; C96 10.06 8.48 15.76; C97 8.73 9.18 15.50; C98 7.55 8.35 15.98; C99 8.71 10.57 16.09; O100 8.60 9.31 14.04; H101 10.10 7.52 15.23; H102 10.89 9.10 15.43; H103 10.18 8.28 16.83; H104 6.62 8.87 15.74; H105 7.54 7.37 15.50; H106 7.60 8.22 17.07; H107 7.76 11.06 15.86; H108 9.52 11.17 15.67; H109 8.83 10.53 17.17"}, "notes_on_the_results": {"doubts": ["In the saddle the molecule comes within 2.4 Å of its periodic image, so the values are those of a crowded layer."]}}, {"sort": "scission of its Si–OH bond", "equation": "Si(OH)(OtBu)₃ → Si(OtBu)₃* + OH*", "reacting_bonds": {"where_the_path's_search_began": "over one Mo atom", "bonds_to_break": ["Si65–O66"], "pairs_that_the_search_drew_together": ["Si65–Mo55", "O66–Mo55"]}, "outcome": "One saddle was found on the path. The product has a lower form, which a learned potential found and DFT relaxed, and the way to it wasn't calculated. The reaction energy is that form's.", "doubts": ["Some of these results are doubtful; see the notes after them."], "values": [{"quantity": "barrier, from the bound molecule to the highest saddle", "eV": {"r²SCAN+rVV10": 0.04, "optB88-vdW": -0.02, "rev-vdW-DF2": 0.01, "RPBE": -0.04}, "agreement": "The slab's 3 methods with dispersion lie on both sides of zero, and span 0.06 eV, about a value near zero. RPBE, without dispersion, has the opposite sign to r²SCAN+rVV10."}, {"quantity": "energy of the highest saddle, from the reactants apart", "eV": {"r²SCAN+rVV10": -1.9, "optB88-vdW": -1.72, "rev-vdW-DF2": -1.58, "RPBE": 1.4}, "agreement": "The slab's 3 methods with dispersion agree on the sign, and span 0.32 eV, or 17% of r²SCAN+rVV10's value. RPBE, without dispersion, has the opposite sign to r²SCAN+rVV10."}, {"quantity": "reaction energy with all the products on the surface, from the reactants apart", "eV": {"r²SCAN+rVV10": -2.72, "optB88-vdW": -2.53, "rev-vdW-DF2": -2.38, "RPBE": 0.49}, "agreement": "The slab's 3 methods with dispersion agree on the sign, and span 0.34 eV, or 13% of r²SCAN+rVV10's value. RPBE, without dispersion, has the opposite sign to r²SCAN+rVV10."}], "states": [{"state": "the saddle", "is": "a saddle", "energy_eV": -1.9, "lengths_Å": {"Si65–O66": 2.45, "Si65–Mo55": 2.62, "O66–Mo55": 2.22}, "imaginary_wavenumber_per_cm": 83, "bonded_neighbours_Å": {"Mo55": "O66 2.22, Si65 2.62, 10 Mo at 2.68 to 3.19", "Si65": "O86 1.64, O100 1.70, O72 1.72, Mo55 2.62, Mo59 2.71", "O66": "H67 0.97, Mo56 2.11, Mo55 2.22"}, "bader_charges_e": {"Mo55": 0.25, "Si65": 2.18, "O66": -1.24, "sum over the atoms from the gas": -1.15}, "work_function_eV": 2.95, "dipole_e_Å": 1.16, "other_bonds_since_the_reactants": "Mo56–O66, Mo59–Si65, Mo59–O100 and Mo60–O72 formed"}, {"state": "the settled product", "bonded_neighbours_Å": {"Mo55": "O66 2.15, 10 Mo at 2.64 to 3.18, Si65 3.17", "Si65": "O100 1.66, O86 1.72, O72 1.74, Mo59 2.55, Mo55 3.17", "O66": "H67 1.00, Mo55 2.15, Mo56 2.17, Mo51 2.20"}, "bader_charges_e": {"Mo55": 0.26, "Si65": 2.04, "O66": -1.29}, "work_function_eV": 3.16, "dipole_e_Å": 1.03}], "notes_on_the_results": {"doubts": ["In the saddle the molecule comes within 2.5 Å of its periodic image, so the values are those of a crowded layer."]}}, {"sort": "scission of its O–H bond", "equation": "Si(OH)(OtBu)₃ → C₁₂H₂₇O₄Si* + H*, by O–H scission", "reacting_bonds": {"where_the_path's_search_began": "with the molecule's H brought to a Mo atom bonded to ten Mo, and its O to a Mo atom bonded to ten Mo", "bonds_to_break": ["O66–H67"], "pairs_that_the_search_drew_together": ["H67–Mo53", "O66–Mo54"]}, "outcome": "One saddle was found on the path. The product has a lower form, which a learned potential found and DFT relaxed, and the way to it wasn't calculated. The reaction energy is that form's.", "doubts": ["Some of these results are doubtful; see the notes after them."], "values": [{"quantity": "barrier, from the bound molecule to the highest saddle", "eV": {"r²SCAN+rVV10": 0.34, "optB88-vdW": 0.18, "rev-vdW-DF2": 0.3, "RPBE": -0.42}, "agreement": "The slab's 3 methods with dispersion span 0.16 eV, or 47% of r²SCAN+rVV10's value. RPBE, without dispersion, has the opposite sign to r²SCAN+rVV10."}, {"quantity": "energy of the highest saddle, from the reactants apart", "eV": {"r²SCAN+rVV10": -1.59, "optB88-vdW": -1.51, "rev-vdW-DF2": -1.29, "RPBE": 1.02}, "agreement": "The slab's 3 methods with dispersion agree on the sign, and span 0.30 eV, or 19% of r²SCAN+rVV10's value. RPBE, without dispersion, has the opposite sign to r²SCAN+rVV10."}, {"quantity": "reaction energy with all the products on the surface, from the reactants apart", "eV": {"r²SCAN+rVV10": -3.62, "optB88-vdW": -3.43, "rev-vdW-DF2": -3.15, "RPBE": -0.57}, "agreement": "The slab's 3 methods with dispersion agree on the sign, and span 0.47 eV, or 13% of r²SCAN+rVV10's value. RPBE, without dispersion, has the same sign as r²SCAN+rVV10."}], "notes": ["In the potential, 3 of the 34 paths that were found reached the product with no saddle."], "states": [{"state": "the saddle", "is": "a saddle", "energy_eV": -1.59, "lengths_Å": {"O66–H67": 1.16, "H67–Mo53": 2.14, "O66–Mo54": 2.33}, "imaginary_wavenumber_per_cm": 1053, "bonded_neighbours_Å": {"Mo53": "H67 2.14, O66 2.32, 10 Mo at 2.64 to 3.19", "Mo54": "O66 2.33, 10 Mo at 2.66 to 3.16", "O66": "H67 1.16, Si65 1.66, Mo53 2.32, Mo54 2.33", "H67": "O66 1.16, Mo53 2.14"}, "bader_charges_e": {"Mo53": 0.1, "Mo54": 0.13, "O66": -1.46, "H67": 0.28, "sum over the atoms from the gas": -0.52}, "work_function_eV": 3.25, "dipole_e_Å": 0.98}, {"state": "the settled product", "bonded_neighbours_Å": {"Mo53": "O66 2.23, 10 Mo at 2.66 to 3.16", "Mo54": "O66 2.24, 10 Mo at 2.65 to 3.19", "O66": "Si65 1.65, Mo53 2.23, Mo54 2.24, Mo49 2.28", "H67": "Mo58 1.94, Mo62 2.00, Mo57 2.01"}, "bader_charges_e": {"Mo53": 0.19, "Mo54": 0.14, "O66": -1.51, "H67": -0.5}, "work_function_eV": 3.19, "dipole_e_Å": 1.02}], "notes_on_the_results": {"doubts": ["In the saddle the molecule comes within 2.7 Å of its periodic image, so the values are those of a crowded layer."]}}], "other_sorts_that_were_searched": [{"sort": "scission of one of its C–H bonds", "equation": "Si(OH)(OtBu)₃ → C₁₂H₂₇O₄Si* + H*, by C–H scission", "outcome": "The potential ranked it behind those above, so DFT didn't follow it."}], "rates": {"about": "Rates are by transition-state theory, from each named method's energies on r²SCAN+rVV10's structures, with a value for each temperature. The spread is the range of the methods' logarithms. rev-vdW-DF2 and optB88-vdW are close kin, so their agreement shows little. Gases are ideal, with their translation, rigid rotation, symmetry number and spin. Calculated vibrations are r²SCAN+rVV10's harmonic ones, of the whole molecule and of the surface's light atoms that it engages. A small imaginary one counts as real, and any under 50 cm⁻¹ is raised to that. Estimated vibrations come from a rule of ours, which turns a gas's rigid motions into soft vibrations and is fitted to calculated ones, so their prefactors are only typical ones. On 919 calculated states, most of them outside that fit, it misses the free energy's thermal part by 12% on average (about 13-fold in a rate at 280 °C), and by far more with bulky ligands, so it's shifted to match a like calculated state where there is one. Every site is taken to cover 0.2 nm², to match the calculated one, to ignore its neighbours and to trap each molecule that strikes it while it's empty. Desorption follows from that by detailed balance. “At once” marks a constant over kT/h, about 10¹³ s⁻¹, where this theory fails and no spread is given. A reaction's rate is how fast an unreacted site is converted for good, if that were its only reaction. A product can fall back until its by-product leaves, or until a further step uses it up, which is assumed to take a second. Only the time that a site spends unreacted is counted, so a rate can exceed that step's. An H atom that splits off an arriving molecule on a metal is assumed not to return. The rate includes the wait for a molecule, so it can't exceed the collisions, and methods that all reach that limit may still differ on the barrier. Tunnelling, other conformers and a weakly bound molecule's free gliding are left out, so the spread isn't the whole error. These are single steps on an ideal face, and not rates of growth.", "celsius": [150, 250, 350, 450], "gas_pressure_Pa": 10, "log10_collisions_with_a_site_per_second": [4.2, 4.2, 4.1, 4.1], "the_whole_molecule": {"vibrations": "calculated", "entropy_of_adsorption_J_per_mol_K_at_250_C_and_1_bar": -240, "desorption": {"log10_prefactor_per_second_at_250_C": 20.5, "arrhenius_activation_energy_eV_at_250_C": {"r²SCAN+rVV10": 1.98, "rev-vdW-DF2": 1.63, "optB88-vdW": 1.74}, "log10_rate_constant_per_second": {"r²SCAN+rVV10": [-3.1, 1.4, 4.5, 6.6], "rev-vdW-DF2": [1.0, 4.8, 7.3, 9.1], "optB88-vdW": [-0.2, 3.8, 6.4, 8.3], "spread": [4.1, 3.4, 2.8, 2.5]}}, "log10_share_of_sites_taken_if_it_did_not_react": {"r²SCAN+rVV10": [0.0, 0.0, -0.5, -2.6], "rev-vdW-DF2": [0.0, -0.7, -3.2, -5.0], "optB88-vdW": [0.0, -0.1, -2.3, -4.2], "spread": [0.0, 0.7, 2.7, 2.4]}}, "reactions": [{"equation": "Si(OH)(OtBu)₃ → Si(OH)(OtBu)₂* + OtBu*", "vibrations": "calculated and estimated", "over_its_transition_state_from_the_bound_molecule": {"log10_prefactor_per_second_at_250_C": 12.6, "arrhenius_activation_energy_eV_at_250_C": {"r²SCAN+rVV10": 0.24, "rev-vdW-DF2": 0.17, "optB88-vdW": 0.17}, "log10_rate_constant_per_second": {"r²SCAN+rVV10": [9.7, 10.3, 10.6, 10.9], "rev-vdW-DF2": [10.5, 10.9, 11.2, 11.4], "optB88-vdW": [10.6, 11.0, 11.2, 11.4], "spread": [0.9, 0.7, 0.6, 0.5]}}, "log10_reverse_rate_constant_per_second": {"r²SCAN+rVV10": [-5.9, -2.4, 0.0, 1.8], "rev-vdW-DF2": [-4.5, -1.2, 1.0, 2.6], "optB88-vdW": [-4.7, -1.4, 0.9, 2.5], "spread": [1.4, 1.2, 1.0, 0.8]}, "log10_chance_that_a_colliding_molecule_reacts_before_it_leaves": {"r²SCAN+rVV10": [0.0, 0.0, 0.0, 0.0], "rev-vdW-DF2": [0.0, 0.0, 0.0, -0.4], "optB88-vdW": [0.0, 0.0, 0.0, -0.1], "spread": [0.0, 0.0, 0.0, 0.4]}, "log10_rate_per_site_per_second_if_it_were_the_only_reaction": {"r²SCAN+rVV10": [4.2, 4.2, 4.1, 4.1], "rev-vdW-DF2": [4.2, 4.2, 4.1, 3.6], "optB88-vdW": [4.2, 4.2, 4.1, 4.0], "spread": [0.0, 0.0, 0.0, 0.5]}}, {"equation": "Si(OH)(OtBu)₃ → Si(OtBu)₃* + OH*", "note": "By r²SCAN+rVV10 at 450 °C its product mostly falls back, so its rate rests on the assumed further step, and would be higher if that is quicker, as when its parts move apart on the metal or one of them desorbs.", "vibrations": "calculated", "over_its_transition_state_from_the_bound_molecule": {"log10_prefactor_per_second_at_250_C": 13.0, "log10_rate_constant_per_second": {"r²SCAN+rVV10": [12.5, 12.6, 12.7, 12.7], "rev-vdW-DF2": [12.9, 12.9, 12.9, 12.9], "optB88-vdW": ["at once", "at once", "at once", 13.1], "spread": [null, null, null, 0.4]}}, "log10_rate_per_site_per_second_if_it_were_the_only_reaction": {"r²SCAN+rVV10": [4.2, 4.2, 4.1, 3.0], "rev-vdW-DF2": [4.2, 4.2, 3.3, 0.7], "optB88-vdW": [4.2, 4.2, 4.0, 1.7], "spread": [0.0, 0.0, 0.8, 2.3]}}, {"equation": "Si(OH)(OtBu)₃ → C₁₂H₂₇O₄Si* + H*, by O–H scission", "vibrations": "calculated and estimated", "over_its_transition_state_from_the_bound_molecule": {"log10_prefactor_per_second_at_250_C": 13.0, "arrhenius_activation_energy_eV_at_250_C": {"r²SCAN+rVV10": 0.29, "rev-vdW-DF2": 0.24, "optB88-vdW": 0.13}, "log10_rate_constant_per_second": {"r²SCAN+rVV10": [9.6, 10.2, 10.7, 11.0], "rev-vdW-DF2": [10.1, 10.6, 11.0, 11.3], "optB88-vdW": [11.5, 11.7, 11.9, 12.1], "spread": [1.9, 1.5, 1.2, 1.1]}}, "log10_reverse_rate_constant_per_second": {"r²SCAN+rVV10": [-11.1, -6.5, -3.4, -1.1], "rev-vdW-DF2": [-9.2, -5.0, -2.1, 0.0], "optB88-vdW": [-9.8, -5.5, -2.5, -0.4], "spread": [1.9, 1.5, 1.3, 1.1]}, "log10_chance_that_a_colliding_molecule_reacts_before_it_leaves": {"r²SCAN+rVV10": [0.0, 0.0, 0.0, 0.0], "rev-vdW-DF2": [0.0, 0.0, 0.0, 0.0], "optB88-vdW": [0.0, 0.0, 0.0, 0.0], "spread": [0.0, 0.0, 0.0, 0.0]}, "log10_rate_per_site_per_second_if_it_were_the_only_reaction": {"r²SCAN+rVV10": [4.2, 4.2, 4.1, 4.1], "rev-vdW-DF2": [4.2, 4.2, 4.1, 4.1], "optB88-vdW": [4.2, 4.2, 4.1, 4.1], "spread": [0.0, 0.0, 0.0, 0.0]}}]}, "notes_on_the_results": {"doubts": ["The bound molecule comes within 2.5 Å of its periodic image, so its energy includes that contact.", "The bound molecule has a bond far longer than in the gas (Si–O, by 23%), so it's only loosely called whole."]}, "run_times": ["placing of the adsorbate's starts, by geometry alone: 10 s on 4 vCPUs (AMD EPYC).", "relaxations with a learned potential, and not DFT, 2 runs (109 atoms): 1 to 62 s each on one shared H100.", "anneals by molecular dynamics, and relaxations with a learned potential, and not DFT, 4 runs (109 atoms): 16 to 66 s each on one shared H100.", "search for poses with the learned potential PET-MAD-S 1.6.0 and D3 (109 atoms): 1,508 s on 16 vCPUs (AMD EPYC).", "r²SCAN+rVV10 relaxation, with the learned potential PET-MAD choosing the steps, 10 runs (64 to 109 atoms): 137 to 1,384 s each on 16 vCPUs (AMD EPYC, Intel Xeon).", "r²SCAN+rVV10 single point, with a search for lower electronic states, 14 runs (64 to 109 atoms): 597 to 2,786 s each on 16 vCPUs (AMD EPYC, Intel Xeon).", "r²SCAN+rVV10 relaxation of a molecule in the DFT code, with the learned potential PET-MAD choosing the steps (45 atoms): 44 s on 16 vCPUs (AMD EPYC).", "r²SCAN+rVV10 single point of a molecule in the DFT code, with a search for lower electronic states (45 atoms): 35 s on 16 vCPUs (AMD EPYC).", "search for the step's paths with the learned potential PET-MAD and D3(BJ), 4 runs (109 atoms): 2,741 to 5,422 s each on 16 vCPUs (AMD EPYC, Intel Xeon).", "r²SCAN+rVV10 search for saddles and their ends in the DFT code, with the learned potential PET-MAD choosing the steps, 3 runs (109 atoms): 2,733 to 7,532 s each on 32 vCPUs (Intel Xeon).", "rev-vdW-DF2 single point, with a search for lower electronic states, 5 runs (64 to 109 atoms): 329 to 1,080 s each on 16 vCPUs (AMD EPYC, Intel Xeon).", "optB88-vdW single point, with a search for lower electronic states, 5 runs (64 to 109 atoms): 297 to 822 s each on 16 vCPUs (AMD EPYC, Intel Xeon).", "RPBE single point, with a search for lower electronic states, 5 runs (64 to 109 atoms): 290 to 1,411 s each on 16 vCPUs (AMD EPYC, Intel Xeon).", "rev-vdW-DF2 single point of a molecule in the DFT code, with a search for lower electronic states (45 atoms): 49 s on 16 vCPUs (Intel Xeon).", "optB88-vdW single point of a molecule in the DFT code, with a search for lower electronic states (45 atoms): 41 s on 16 vCPUs (Intel Xeon).", "RPBE single point of a molecule in the DFT code, with a search for lower electronic states (45 atoms): 22 s on 16 vCPUs (AMD EPYC).", "rev-vdW-DF2 single points on 3 structures in the DFT code, with a search for lower electronic states, 3 runs (109 atoms): 1,932 to 2,997 s each on 16 vCPUs (Intel Xeon).", "optB88-vdW single points on 3 structures in the DFT code, with a search for lower electronic states, 3 runs (109 atoms): 1,193 to 2,715 s each on 16 vCPUs (AMD EPYC, Intel Xeon).", "RPBE single points on 3 structures in the DFT code, with a search for lower electronic states, 3 runs (109 atoms): 1,604 to 2,426 s each on 16 vCPUs (Intel Xeon).", "r²SCAN+rVV10 force constants by finite differences in the DFT code, 19 runs (45 to 109 atoms): 286 to 11,565 s each on 16 vCPUs (AMD EPYC, Intel Xeon)."]}